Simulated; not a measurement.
{"formula": "TaNiTe2", "space_group": "Pmna", "property": "orbital make-up of the electronic states", "method": {"name": "r²SCAN+rVV10, with Löwdin's projections of the states", "program": "our DFT code", "known_error": "In our tests on 61 crystals, our DFT code and VASP agreed within 0.05 eV on a centre and 1 point on a share nine times in ten, but another choice of orbitals often changes a share by 10 to 60% of itself, and typically moves a centre by 0.1 eV, or by 0.3 for an early metal's d and 0.7 for a metal's p."}, "notes": ["Our DFT code projects the states on free atoms' orbitals, made orthogonal by Löwdin's method, and our own script averages over energy, so counts and shares are approximate.", "A shell's centre is the mean energy of the middle 80% of its filled states, over all its element's atoms, and its marks are the means around their 10% and 90% points. Its count includes its share of the bonds, so a formally empty shell has one too.", "Energies are from the Fermi level, and states are counted down to −12 eV, or −17 for Ta 5d, Te 5s and Te 5p. A shell may have gaps between its marks, so its centre is a mean and needn't be a level. Weight in a distant band can pull a mark far out, and the centre too.", "Densities of states are of both spins, and are converged to about 5%, except beside narrow peaks and in dips. Those at the Fermi level are averaged over about 0.1 eV, so beside a steep edge they take in its tail.", "The rest of the states lies in shells that aren't named, such as most elements' outer s, or in no orbital, as between the atoms. Most metals' empty p shells aren't projected on, so their neighbours' counts and shares take in part of that weight.", "These states are calculated without spin–orbit coupling, which would split Ta 5d and Te 5p."], "structure": {"cell": {"a": 7.891, "b": 7.36, "c": 6.24}, "sites": [["Ni", "4h", 0, 0.1166, 0.1435], ["Ta", "4e", 0.2946, 0, 0], ["Te", "4g", 0.25, 0.3158, 0.25], ["Te", "4h", 0, 0.2219, 0.7491]], "relaxed_in": "r²SCAN+rVV10", "starting_structure": "a calculated one from the Materials Project"}, "values": {"filled_shells": {"Ni 3d": {"electrons_per_atom": 8.9, "centre_eV": -2.33, "lower_mark_eV": -4.1, "upper_mark_eV": -0.9}, "Ta 5d": {"electrons_per_atom": 4.2, "centre_eV": -2.93, "lower_mark_eV": -7.3, "upper_mark_eV": -0.5}, "Te 5s": {"electrons_per_atom": 1.8, "centre_eV": -11.88, "lower_mark_eV": -13.0, "upper_mark_eV": -6.8}, "Te 5p": {"electrons_per_atom": 4.2, "centre_eV": -3.77, "lower_mark_eV": -6.1, "upper_mark_eV": -1.2}}, "states_at_the_fermi_level_per_eV_per_atom": 0.41, "mean_states_per_eV_per_atom_in_ranges_from_the_fermi_level": {"−1.5 to 0 eV": 0.76, "−0.3 to 0 eV": 0.54, "0 to 0.3 eV": 0.35, "0 to 1.5 eV": 0.41}, "shares_at_the_fermi_level_percent": {"Ta 5d": 51, "Te 5p": 22, "Ni 3d": 21, "Te 5s": 1, "the rest": 5}, "states_at_the_fermi_level_per_eV_per_atom_of_its_element": {"Ni 3d": 0.36, "Ta 5d": 0.85, "Te 5s": 0.008, "Te 5p": 0.18}}, "ground_state": {"method": "r²SCAN+rVV10", "program": "our DFT code", "energy_above_hull_meV_per_atom": 0, "magnetic_order": "none"}, "notes_on_the_results": {"notes": ["Within 1.5 eV of the Fermi level the density of states, per eV and atom and averaged over about 0.1 eV, is highest (1.27) at the lower end of that range. Within 1.5 eV of the Fermi level it is lowest (0.28) at +0.65 eV."]}, "run_times": {"this_property": ["Our DFT code, r²SCAN+rVV10 single point with density of states (16 atoms, 150 k-points, 891-point k-mesh for the density of states): 48 s on 16 vCPUs (AMD EPYC)."]}}